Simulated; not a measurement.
{"formula": "Li2IBr·2H2O", "space_group": "Pmm2", "property": "band gap", "method": {"name": "HSE06, without phonons or spin–orbit coupling, but for the values that name the coupling", "program": "dft", "known_error": "In our tests on crystals other than halides to which it gave 4 to 6 eV, HSE06 missed 14 measured band gaps by 0.4 eV on average, nearly always too narrow, and 28 edges of absorption by as much, either way."}, "notes": ["The change that spin–orbit coupling makes to the gap is from HSE06 made self-consistent with it."], "values": {"band_gap_eV": 5.0, "gap_type": "direct", "valence_top_at": "Γ", "conduction_bottom_at": "Γ", "least_direct_gap_eV": 5.0, "band_gap_with_spin_orbit_eV": 4.79, "least_direct_gap_with_spin_orbit_eV": 4.79}, "structure": {"cell": {"a": 4.172, "b": 6.121, "c": 5.425}, "sites": [["Li", "2g", 0, 0.2585, 0], ["O", "1a", 0, 0, 0.2309], ["O", "1b", 0, 0.5, 0.7418], ["H", "2e", 0.1828, 0, 0.3443], ["H", "2f", 0.1831, 0.5, 0.6299], ["I", "1c", 0.5, 0, 0.735], ["Br", "1d", 0.5, 0.5, 0.2342]], "relaxed_in": "r²SCAN+rVV10", "starting_structure": "a calculated one from the Open Quantum Materials Database"}, "ground_state": {"method": "r²SCAN+rVV10", "program": "dft", "energy_above_hull_meV_per_atom": 9, "band_gap_eV": 4.45, "band_gap_with_spin_orbit_eV": 4.25, "magnetic_order": "none"}, "run_times": {"this_property": ["HSE06 single point with band energies (10 atoms, 54 k-points, bands at 6 k-points): 11 s on 16 vCPUs (Intel Xeon).", "HSE06 single point (10 atoms, 36 k-points): 4 s on 16 vCPUs (AMD EPYC).", "HSE06+SOC single point (10 atoms, 36 k-points): 46 s on 16 vCPUs (Intel Xeon).", "Together these used 16 vCPU-minutes."]}}